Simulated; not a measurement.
{"formula": "InVSe2", "space_group": "Cm", "property": "relaxed structure and formation energy", "method": {"name": "r²SCAN+rVV10", "program": "dft", "known_error": "On layered crystals in our tests, it missed measured formation enthalpies by 0.08 eV per atom and volumes by 1.9% on average. Its competing phases and elements may have used any of our builds. Put on one zero, their energies agreed within 0.13 meV per atom in nine of ten, but about one magnetic run in fifty ended in another state."}, "notes": ["A learned potential took the relaxation's first steps, and DFT finished it. No distortion of lower symmetry was looked for, except any that an order of spins or orbitals brings, so the crystal may be unstable against one.", "The hull is built from a list of measured and predicted phases of these elements, in the same method. Most of those were relaxed by a learned potential and then loosely by DFT, which in a few left the potential's cell as it was.", "In our tests the cohesive energies of 22 transition metals missed by 0.4 eV per atom on average, and a compound carries its elements' errors in proportion.", "A label such as In1 counts that element's sites, in the structure's order.", "The formation energy is relative to fcc In, bcc V and trigonal Se.", "r²SCAN+rVV10 can choose the wrong magnetic order, or give one to a crystal that really has none."], "caution": "Some of these results are doubtful; see the notes after them.", "structure": {"cell": {"a": 16.421, "b": 3.719, "c": 6.177, "beta": 95.69}, "sites": [["In", "2a", 0, 0, 0], ["In", "2a", 0.4235, 0, 0.5659], ["V", "2a", 0.2086, 0, 0.1342], ["V", "2a", 0.7046, 0, 0.5551], ["Se", "2a", 0.1072, 0, 0.4066], ["Se", "2a", 0.2811, 0, 0.7769], ["Se", "2a", 0.6264, 0, 0.9084], ["Se", "2a", 0.8055, 0, 0.2813]], "relaxed_in": "r²SCAN+rVV10", "before_relaxation": {"source": "a calculated one from the Alexandria database", "space_group": "R3m", "cell": {"a": 3.351, "c": 27.109}, "sites": [["In", "3a", 0, 0, 0], ["V", "3a", 0, 0, 0.1663], ["Se", "3a", 0, 0, 0.5579], ["Se", "3a", 0, 0, 0.7747]]}}, "values": {"formation_energy_eV_per_atom": -0.734, "energy_above_hull_meV_per_atom": 126, "cohesive_energy_eV_per_atom": 3.98, "band_gap_eV": 0.18, "gap_is_direct": false, "least_direct_gap_eV": 0.45, "density_g_per_cm3": 5.73, "volume_Å3_per_atom": 23.46, "magnetic_order": "ferromagnetic", "kind_of_order_is_decided_in_this_method": false, "net_moment_μB_per_formula_unit": 2.0, "dimensions_of_bonding": 2, "is_polar": true, "nearest_neighbours_Å": {"V–Se": 2.48, "In–Se": 2.79}, "neighbours": {"In1": "3 Se (2 at 2.88 and 1 at 2.92 Å), 4 In (2 at 3.40 and 2 at 3.72 Å) and 1 V at 3.44 Å", "In2": "3 Se (1 at 2.79 and 2 at 3.10 Å) and 2 In at 3.40 Å [InSe₃, with angles of 74 and 76°]", "V1 and V2": "6 Se at 2.48 to 2.64 Å and 2 V at 3.20 Å [VSe₆ octahedron, angles 79 to 101°]", "Se1": "3 V (1 at 2.48 and 2 at 2.56 Å) and 1 In at 2.92 Å", "Se2": "3 V (2 at 2.56 and 1 at 2.61 Å) and 1 In at 2.79 Å", "Se3": "3 V (2 at 2.62 and 1 at 2.64 Å) and 2 In at 2.88 Å", "Se4": "3 V (1 at 2.48 and 2 at 2.55 Å) and 2 In at 3.10 Å"}, "lowest_mixture_of_other_formulas": [{"formula": "InSe", "space_group": "R3m", "share_of_atoms": 0.5, "formation_energy_eV_per_atom": -0.654, "structure_is_from": "the Materials Project"}, {"formula": "VSe", "space_group": "P6_3/mmc", "share_of_atoms": 0.5, "formation_energy_eV_per_atom": -1.064, "structure_is_from": "the Materials Project"}], "energy_above_that_mixture_meV_per_atom": 126}, "notes_on_the_results": {"notes": ["The crystal's relaxation began in space group R3m with 4 atoms in the primitive cell, and didn't keep that symmetry.", "Through its 3 Se, In1 shares a face with 1 V, and corners with 2 In (In–Se–In 80°) and 6 V. Through its 3 Se, In2 shares edges with 3 V, and corners with 2 In (In–Se–In 74°) and 3 V. Through its 6 Se, V1 shares a face with 1 In, edges with 1 In and 6 V, and corners with 5 In. Through its 6 Se, V2 shares edges with 2 In and 6 V, and corners with 4 In.", "The strongest bonds, judged by their lengths, form layers, and the shortest contact between those is In–In at 3.40 Å.", "Another structure of this formula, one built by analogy with a form of InTaSe₂, in space group P-6m2, lies 39 meV per atom above the crystal.", "The magnetic order is undecided, since an order that lay near or below parallel spins in rougher runs has no final run on this structure.", "The band gap is indirect, from the zone-boundary point k = (0, 0, 0.5) to a point near k = (1, 0.43, 0). Both edges of the gap belong to the majority spin. The least direct gap within one spin lies at the zone-boundary point k = (1, 0, 0). Here k is in the reciprocal axes of the conventional cell.", "Calculated moments can open a gap as narrow as this crystal's in one that is really a metal, as r²SCAN's do in TaSe₂, though a real gap may also be wider."]}, "run_times": {"relaxation_and_ground_state": ["The learned potential PET-OMat, first guess at the structure, which DFT may not use (4 atoms): 9 s on 4 vCPUs (Intel Xeon).", "r²SCAN+rVV10 single point, 4 runs (spin-polarised): from 24 s (4 atoms, 432 k-points, light settings) to 94 s (8 atoms, 256 k-points, light settings) on 4 vCPUs (Intel Xeon), summing to 3.1 min.", "r²SCAN+rVV10 relaxation, 18 runs (spin-polarised): from 7 s (4 atoms, 400 k-points, 4 steps) to 2.7 min (16 atoms, 784 k-points, 2 steps) on 16 vCPUs, summing to 17 min.", "r²SCAN+rVV10 single point, 13 runs (light settings): from 10 s (4 atoms, 432 k-points) to 25 s (4 atoms, 196 k-points, spin-polarised) on 4 vCPUs (Intel Xeon), summing to 3.6 min.", "r²SCAN+rVV10 single point, 12 runs (spin-polarised): from 7 s (8 atoms, 216 k-points, light settings) to 85 s (16 atoms, 400 k-points, light settings) on 16 vCPUs, summing to 5.9 min.", "r²SCAN+rVV10 single point with band energies, 2 runs (8 atoms, 200 k-points, spin-polarised): 17 s (bands at 29 k-points) and 21 s (bands at 229 k-points) on 16 vCPUs.", "Together these used 6.8 vCPU-hours."]}}